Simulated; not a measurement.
{"formula": "K2GdF6", "space_group": "P-62m", "property": "magnetic ground state among collinear orders", "method": {"name": "r²SCAN", "program": "dft", "known_error": "On compounds whose moments are Gd's in our tests, it told rightly whether a magnet has a net moment or is an antiferromagnet in 74 of 88, and gave a net moment to 14 of the 68 antiferromagnets. Its competing phases and elements may have used any of our builds. Put on one zero, their energies agreed within 0.13 meV per atom in nine of ten, but about one magnetic run in fifty ended in another state."}, "notes": ["The moments are spins alone, and a site's is that within a sphere whose radius is about 0.4 of its atom's shortest bond.", "A label such as F1 counts that element's sites, in the structure's order."], "caution": "Some of these results are doubtful; see the notes after them.", "values": {"magnetic_order": "antiferromagnetic", "kind_of_order_is_decided_in_this_method": false, "net_moment_μB_per_formula_unit": 0.0, "site_moments_μB": {"Gd": [6.85, -6.85], "F1": [0.2, -0.2, 0.0], "F2": [0.19, -0.19]}, "list_of_orders": [{"order": "parallel spins", "energy_meV_per_magnetic_atom": 0}, {"order": "spins opposed in none of the Gd–Gd pairs at 3.63 Å and 2/3 at 6.61 Å", "energy_meV_per_magnetic_atom": 1.7}, {"order": "the ground state's order (spins opposed in half of the Gd–Gd pairs at 3.63 Å and 2/3 at 6.61 Å)", "energy_meV_per_magnetic_atom": 21}, {"order": "spins opposed in half of the Gd–Gd pairs at 3.63 Å and none at 6.61 Å", "energy_meV_per_magnetic_atom": 21}, {"order": "spins opposed in all of the Gd–Gd pairs at 3.63 Å and none at 6.61 Å", "energy_meV_per_magnetic_atom": 62}]}, "structure": {"cell": {"a": 6.609, "c": 3.626}, "sites": [["K", "2c", "1/3", "2/3", 0], ["Gd", "1b", 0, 0, 0.5], ["F", "3f", 0.2299, 0, 0], ["F", "3g", 0.6515, 0, 0.5]], "relaxed_in": "r²SCAN", "starting_structure": "a calculated one from the Alexandria database"}, "ground_state": {"method": "r²SCAN", "program": "dft", "energy_above_hull_meV_per_atom": 57}, "notes_on_the_results": {"notes": ["By their coarse meshes of k-points, the list's energies can be several meV off.", "Learned potentials relaxed some other structures of this formula and put them higher, and DFT didn't calculate them, so one may still be lower.", "The magnetic order is undecided, since the lowest states are too close to rank with confidence. One of them has a net moment of 8.0 μB per formula unit, and the values are for another. Spins are opposed in half of the Gd–Gd pairs at 3.63 Å. The spins form (111) layers 2.4 Å apart, two up and two down.", "This is the lowest state found from ten collinear starts. The list's distances and energies, per Gd, are from rougher runs with fewer k-points, on the structure relaxed from parallel spins. With the two compared states relaxed and with the full k-points, this state lies 1.3 meV per Gd below parallel spins. The list leaves out further states, from +70 up.", "In its magnetic order, a distortion shifts atoms by up to 0.07 Å, which is averaged out in the structure that is given. Before that averaging, Gd has 9 F at 2.30 to 2.39 Å.", "In r²SCAN, a gap as narrow as this crystal's is often half the real one, or less."]}}